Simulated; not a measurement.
{"material": "amorphous Hf₀.₈Sm₀.₂O₁.₉ on GaN", "family": "amorphous insulators on GaN and silicon carbide", "design": {"channel": "GaN", "host": "Hf", "guest": "Sm", "share": 0.2, "nitrogen": 0}, "what": "one periodic stack of amorphous Hf₀.₈Sm₀.₂O₁.₉ and GaN(0001), with two interfaces", "formula": "Ga120Hf32Sm8H18N120O85", "method": "Quenched from the melt with the learned potential PET-MAD, and partly relaxed in r²SCAN (our DFT code) with the channel's inner planes held. The barriers use this stack's line-up, HSE06 edges for the channel, and dielectric-dependent PBE0 edges for the vibrating glass. The channel is two mirrored halves, whose backs are capped with hydrogen and face each other across a gap.", "check_against_measurements": {"summary": "Barriers for holes were compared with 18 photoemission values from three groups, mostly of simple oxides on GaN. A change of insulator within one group's values was 0.63 eV off, against 1.03 eV for predicting no change, but among the metal oxides alone it was hardly better than predicting no change. Barriers for electrons failed the same check (1.6 eV off, no better than no change), and oxynitrides, the interface's own dipole and the other properties are unchecked.", "properties": {"barrier for holes": {"bar": "missed, with an error in a change of 0.63 eV, where 0.5 was allowed and predicting no change gives 1.03", "least_change_taken_as_resolved": "0.65 eV"}}, "failed": {"barrier for electrons": "an error in a change of 1.63 eV, against a bar of 0.50 and 1.60 for predicting no change"}}, "known_limit": "Against 12 measured cases on GaN and SiC, ten of this method's conduction edges were within about 0.8 eV, as often high as low. MgO's was about 3 eV too low, and that of an oxide of Al and Ti 1.5 eV too high. So a change in the barrier for electrons between insulators was no better than predicting none. Where our DFT code holds a lanthanide's 4f shell in the core, it uses pslibrary's PAW files with an added f projector. That projector was set by agreement with VASP, so a repeat in VASP isn't wholly independent.", "caveats": ["The learned potential treated Sm as Y. DFT has Sm with its 4f shell in the core, so the edges leave out any 4f levels.", "By our own rule, a cell is partly crystallised if its cations' strongest Bragg peak is over half a perfect crystal's. Glassy ones have 0.15 to 0.4 of it, and some lie between.", "The hybrid's gaps of these glasses can miss those of real films by about 2 eV either way. Silica's is 9.9 eV against a measured 8.9 (Afanas'ev and Stesmans, 2000), and MgO's barriers on GaN are 2.3 eV for holes and 0.1 for electrons, against a measured 1.2 and 2.8 (Supardan and colleagues, 2019)."], "against_photoemission": "This very pair wasn't compared. In the check's HfO₂ on GaN, the barrier for holes is 0.31 eV above the median of 2 series of measurements (whose values span 1.3 eV). This design may miss by another amount.", "quench_ps": 14.1, "partly_crystallised": false, "strongest_bragg_peak_of_the_cations": 0.272, "barriers_ev": {"electrons": 1.658, "holes": 1.377}, "r2scan_gap_at_one_k_point_ev": 2.37, "largest_force_left_ev_angstrom": 0.101, "structure_from_learned_potential": {"lattice_angstrom": [[9.567, 5.524, 0.0], [-9.567, 5.524, 0.0], [0.0, 0.0, 46.997]], "sites_fractional": [["Ga", 0.0013, 0.4983, 0.5947], ["Ga", 0.1642, 0.8246, 0.5972], ["Ga", 0.0016, 0.9899, 0.5967], ["Ga", 0.1589, 0.3241, 0.5971], ["Ga", 0.3357, 0.6644, 0.5952], ["Ga", 0.3295, 0.1643, 0.5991], ["Ga", 0.4882, 0.4896, 0.6004], ["Ga", 0.6721, 0.834, 0.5953], ["Ga", 0.4963, 0.9951, 0.5972], ["Ga", 0.6586, 0.3289, 0.5949], ["Ga", 0.8306, 0.6576, 0.599], ["Ga", 0.8291, 0.1674, 0.5963], ["N", 0.1679, 0.663, 0.5825], ["N", 0.3295, 0.9965, 0.5844], ["N", 0.1643, 0.1603, 0.5835], ["N", 0.3267, 0.4931, 0.5836], ["N", 0.5022, 0.8319, 0.5827], ["N", 0.4925, 0.3293, 0.5835], ["N", 0.6613, 0.6581, 0.5857], ["N", 0.839, 0.0032, 0.5834], ["N", 0.6609, 0.161, 0.5829], ["N", 0.8315, 0.4948, 0.583], ["N", 0.9974, 0.8227, 0.5832], ["N", 0.997, 0.33, 0.5827], ["Ga", 0.1671, 0.6668, 0.5412], ["Ga", 0.3327, 0.0001, 0.5425], ["Ga", 0.1668, 0.1657, 0.5421], ["Ga", 0.3328, 0.4987, 0.5421], ["Ga", 0.5004, 0.8337, 0.5414], ["Ga", 0.498, 0.3329, 0.5421], ["Ga", 0.6656, 0.6642, 0.5429], ["Ga", 0.8349, 0.0011, 0.5417], ["Ga", 0.6658, 0.1656, 0.5415], ["Ga", 0.8332, 0.5, 0.5416], ["Ga", 0.9996, 0.8316, 0.5419], ["Ga", 0.0001, 0.3328, 0.5414], ["N", 0.0, 0.5, 0.5281], ["N", 0.1667, 0.8333, 0.5281], ["N", 0.0, 0.0, 0.5281], ["N", 0.1667, 0.3333, 0.5281], ["N", 0.3333, 0.6667, 0.5281], ["N", 0.3333, 0.1667, 0.5281], ["N", 0.5, 0.5, 0.5281], ["N", 0.6667, 0.8333, 0.5281], ["N", 0.5, 0.0, 0.5281], ["N", 0.6667, 0.3333, 0.5281], ["N", 0.8333, 0.6667, 0.5281], ["N", 0.8333, 0.1667, 0.5281], ["Ga", 0.0, 0.5, 0.4865], ["Ga", 0.1667, 0.8333, 0.4865], ["Ga", 0.0, 0.0, 0.4865], ["Ga", 0.1667, 0.3333, 0.4865], ["Ga", 0.3333, 0.6667, 0.4865], ["Ga", 0.3333, 0.1667, 0.4865], ["Ga", 0.5, 0.5, 0.4865], ["Ga", 0.6667, 0.8333, 0.4865], ["Ga", 0.5, 0.0, 0.4865], ["Ga", 0.6667, 0.3333, 0.4865], ["Ga", 0.8333, 0.6667, 0.4865], ["Ga", 0.8333, 0.1667, 0.4865], ["N", 0.1667, 0.6667, 0.4729], ["N", 0.3333, 1.0, 0.4729], ["N", 0.1667, 0.1667, 0.4729], ["N", 0.3333, 0.5, 0.4729], ["N", 0.5, 0.8333, 0.4729], ["N", 0.5, 0.3333, 0.4729], ["N", 0.6667, 0.6667, 0.4729], ["N", 0.8333, 1.0, 0.4729], ["N", 0.6667, 0.1667, 0.4729], ["N", 0.8333, 0.5, 0.4729], ["N", 0.0, 0.8333, 0.4729], ["N", 1.0, 0.3333, 0.4729], ["Ga", 0.1667, 0.6667, 0.4312], ["Ga", 0.3333, 1.0, 0.4312], ["Ga", 0.1667, 0.1667, 0.4312], ["Ga", 0.3333, 0.5, 0.4312], ["Ga", 0.5, 0.8333, 0.4312], ["Ga", 0.5, 0.3333, 0.4312], ["Ga", 0.6667, 0.6667, 0.4312], ["Ga", 0.8333, 1.0, 0.4312], ["Ga", 0.6667, 0.1667, 0.4312], ["Ga", 0.8333, 0.5, 0.4312], ["Ga", 0.0, 0.8333, 0.4312], ["Ga", 1.0, 0.3333, 0.4312], ["N", 0.0, 0.5, 0.4176], ["N", 0.1667, 0.8333, 0.4176], ["N", 0.0, 0.0, 0.4176], ["N", 0.1667, 0.3333, 0.4176], ["N", 0.3333, 0.6667, 0.4176], ["N", 0.3333, 0.1667, 0.4176], ["N", 0.5, 0.5, 0.4176], ["N", 0.6667, 0.8333, 0.4176], ["N", 0.5, 0.0, 0.4176], ["N", 0.6667, 0.3333, 0.4176], ["N", 0.8333, 0.6667, 0.4176], ["N", 0.8333, 0.1667, 0.4176], ["Ga", 0.0, 0.5, 0.376], ["Ga", 0.1667, 0.8333, 0.376], ["Ga", 0.0, 0.0, 0.376], ["Ga", 0.1667, 0.3333, 0.376], ["Ga", 0.3333, 0.6667, 0.376], ["Ga", 0.3333, 0.1667, 0.376], ["Ga", 0.5, 0.5, 0.376], ["Ga", 0.6667, 0.8333, 0.376], ["Ga", 0.5, 0.0, 0.376], ["Ga", 0.6667, 0.3333, 0.376], ["Ga", 0.8333, 0.6667, 0.376], ["Ga", 0.8333, 0.1667, 0.376], ["N", 0.1667, 0.6667, 0.3623], ["N", 0.3333, 1.0, 0.3623], ["N", 0.1667, 0.1667, 0.3623], ["N", 0.3333, 0.5, 0.3623], ["N", 0.5, 0.8333, 0.3623], ["N", 0.5, 0.3333, 0.3623], ["N", 0.6667, 0.6667, 0.3623], ["N", 0.8333, 1.0, 0.3623], ["N", 0.6667, 0.1667, 0.3623], ["N", 0.8333, 0.5, 0.3623], ["N", 0.0, 0.8333, 0.3623], ["N", 1.0, 0.3333, 0.3623], ["H", 0.3333, 1.0, 0.3406], ["H", 0.1667, 0.1667, 0.3406], ["H", 0.3333, 0.5, 0.3406], ["H", 0.5, 0.8333, 0.3406], ["H", 0.6667, 0.6667, 0.3406], ["H", 0.6667, 0.1667, 0.3406], ["H", 0.8333, 0.5, 0.3406], ["H", 0.0, 0.8333, 0.3406], ["H", 1.0, 0.3333, 0.3406], ["Ga", 0.0054, 0.5005, 0.9988], ["Ga", 0.1675, 0.8347, 0.0], ["Ga", 0.0049, 0.0, 0.0023], ["Ga", 0.17, 0.335, 0.9982], ["Ga", 0.3361, 0.6708, 0.9982], ["Ga", 0.3386, 0.1707, 0.0037], ["Ga", 0.5015, 0.5024, 0.0002], ["Ga", 0.6664, 0.8335, 0.9994], ["Ga", 0.5047, 0.004, 0.9995], ["Ga", 0.6722, 0.335, 0.9977], ["Ga", 0.8308, 0.6665, 0.9993], ["Ga", 0.8341, 0.1629, 0.0029], ["N", 0.1688, 0.6679, 0.0129], ["N", 0.337, 0.0007, 0.0141], ["N", 0.1701, 0.1707, 0.0144], ["N", 0.3339, 0.5029, 0.0129], ["N", 0.5028, 0.8375, 0.0131], ["N", 0.5091, 0.3392, 0.0138], ["N", 0.6667, 0.6685, 0.0135], ["N", 0.8338, 0.9954, 0.0149], ["N", 0.6681, 0.1691, 0.0137], ["N", 0.8374, 0.5016, 0.0124], ["N", 0.9989, 0.8292, 0.0139], ["N", 0.0031, 0.3331, 0.0129], ["Ga", 0.1671, 0.6667, 0.0546], ["Ga", 0.334, 0.9994, 0.0555], ["Ga", 0.1669, 0.168, 0.0556], ["Ga", 0.3332, 0.5005, 0.0546], ["Ga", 0.5004, 0.8339, 0.0548], ["Ga", 0.5027, 0.3352, 0.0553], ["Ga", 0.667, 0.6672, 0.055], ["Ga", 0.8327, 0.9984, 0.0558], ["Ga", 0.666, 0.1672, 0.0552], ["Ga", 0.8339, 0.5001, 0.0543], ["Ga", 0.9996, 0.8319, 0.0553], ["Ga", 0.0014, 0.3341, 0.0549], ["N", 0.0, 0.5, 0.0689], ["N", 0.1667, 0.8333, 0.0689], ["N", 0.0, 0.0, 0.0689], ["N", 0.1667, 0.3333, 0.0689], ["N", 0.3333, 0.6667, 0.0689], ["N", 0.3333, 0.1667, 0.0689], ["N", 0.5, 0.5, 0.0689], ["N", 0.6667, 0.8333, 0.0689], ["N", 0.5, 0.0, 0.0689], ["N", 0.6667, 0.3333, 0.0689], ["N", 0.8333, 0.6667, 0.0689], ["N", 0.8333, 0.1667, 0.0689], ["Ga", 0.0, 0.5, 0.1105], ["Ga", 0.1667, 0.8333, 0.1105], ["Ga", 0.0, 0.0, 0.1105], ["Ga", 0.1667, 0.3333, 0.1105], ["Ga", 0.3333, 0.6667, 0.1105], ["Ga", 0.3333, 0.1667, 0.1105], ["Ga", 0.5, 0.5, 0.1105], ["Ga", 0.6667, 0.8333, 0.1105], ["Ga", 0.5, 0.0, 0.1105], ["Ga", 0.6667, 0.3333, 0.1105], ["Ga", 0.8333, 0.6667, 0.1105], ["Ga", 0.8333, 0.1667, 0.1105], ["N", 0.1667, 0.6667, 0.1241], ["N", 0.3333, 1.0, 0.1241], ["N", 0.1667, 0.1667, 0.1241], ["N", 0.3333, 0.5, 0.1241], ["N", 0.5, 0.8333, 0.1241], ["N", 0.5, 0.3333, 0.1241], ["N", 0.6667, 0.6667, 0.1241], ["N", 0.8333, 1.0, 0.1241], ["N", 0.6667, 0.1667, 0.1241], ["N", 0.8333, 0.5, 0.1241], ["N", 0.0, 0.8333, 0.1241], ["N", 1.0, 0.3333, 0.1241], ["Ga", 0.1667, 0.6667, 0.1658], ["Ga", 0.3333, 1.0, 0.1658], ["Ga", 0.1667, 0.1667, 0.1658], ["Ga", 0.3333, 0.5, 0.1658], ["Ga", 0.5, 0.8333, 0.1658], ["Ga", 0.5, 0.3333, 0.1658], ["Ga", 0.6667, 0.6667, 0.1658], ["Ga", 0.8333, 1.0, 0.1658], ["Ga", 0.6667, 0.1667, 0.1658], ["Ga", 0.8333, 0.5, 0.1658], ["Ga", 0.0, 0.8333, 0.1658], ["Ga", 1.0, 0.3333, 0.1658], ["N", 0.0, 0.5, 0.1794], ["N", 0.1667, 0.8333, 0.1794], ["N", 0.0, 0.0, 0.1794], ["N", 0.1667, 0.3333, 0.1794], ["N", 0.3333, 0.6667, 0.1794], ["N", 0.3333, 0.1667, 0.1794], ["N", 0.5, 0.5, 0.1794], ["N", 0.6667, 0.8333, 0.1794], ["N", 0.5, 0.0, 0.1794], ["N", 0.6667, 0.3333, 0.1794], ["N", 0.8333, 0.6667, 0.1794], ["N", 0.8333, 0.1667, 0.1794], ["Ga", 0.0, 0.5, 0.221], ["Ga", 0.1667, 0.8333, 0.221], ["Ga", 0.0, 0.0, 0.221], ["Ga", 0.1667, 0.3333, 0.221], ["Ga", 0.3333, 0.6667, 0.221], ["Ga", 0.3333, 0.1667, 0.221], ["Ga", 0.5, 0.5, 0.221], ["Ga", 0.6667, 0.8333, 0.221], ["Ga", 0.5, 0.0, 0.221], ["Ga", 0.6667, 0.3333, 0.221], ["Ga", 0.8333, 0.6667, 0.221], ["Ga", 0.8333, 0.1667, 0.221], ["N", 0.1667, 0.6667, 0.2347], ["N", 0.3333, 1.0, 0.2347], ["N", 0.1667, 0.1667, 0.2347], ["N", 0.3333, 0.5, 0.2347], ["N", 0.5, 0.8333, 0.2347], ["N", 0.5, 0.3333, 0.2347], ["N", 0.6667, 0.6667, 0.2347], ["N", 0.8333, 1.0, 0.2347], ["N", 0.6667, 0.1667, 0.2347], ["N", 0.8333, 0.5, 0.2347], ["N", 0.0, 0.8333, 0.2347], ["N", 1.0, 0.3333, 0.2347], ["H", 0.3333, 1.0, 0.2564], ["H", 0.1667, 0.1667, 0.2564], ["H", 0.3333, 0.5, 0.2564], ["H", 0.5, 0.8333, 0.2564], ["H", 0.6667, 0.6667, 0.2564], ["H", 0.6667, 0.1667, 0.2564], ["H", 0.8333, 0.5, 0.2564], ["H", 0.0, 0.8333, 0.2564], ["H", 1.0, 0.3333, 0.2564], ["Hf", 0.8465, 0.5149, 0.7209], ["O", 0.3891, 0.5944, 0.8435], ["Hf", 0.6458, 0.6368, 0.9296], ["O", 0.223, 0.1941, 0.7608], ["Hf", 0.1785, 0.6349, 0.6599], ["O", 0.4137, 0.418, 0.79], ["O", 0.1181, 0.2768, 0.6354], ["Hf", 0.6548, 0.9895, 0.8207], ["O", 0.3607, 0.1854, 0.9647], ["O", 0.5372, 0.8217, 0.7945], ["O", 0.8532, 0.8934, 0.6839], ["O", 0.5353, 0.6946, 0.6854], ["Sm", 0.0844, 0.4062, 0.9214], ["Hf", 0.8724, 0.9948, 0.9392], ["Sm", 0.7135, 0.7882, 0.7192], ["Hf", 0.2035, 0.5758, 0.8357], ["Hf", 0.1862, 0.7585, 0.8882], ["O", 0.908, 0.7387, 0.843], ["Hf", 0.7723, 0.5664, 0.8629], ["O", 0.7596, 0.5724, 0.9053], ["O", 0.3404, 0.3771, 0.7123], ["O", 0.0174, 0.5205, 0.8063], ["O", 0.5125, 0.0236, 0.9579], ["O", 0.0401, 0.6195, 0.6921], ["O", 0.4978, 0.4985, 0.9607], ["O", 0.8588, 0.3693, 0.7526], ["O", 0.174, 0.8022, 0.6368], ["O", 0.0113, 0.0335, 0.9028], ["O", 0.0818, 0.3748, 0.844], ["O", 0.7231, 0.1881, 0.7974], ["O", 0.0134, 0.4988, 0.9591], ["O", 0.4861, 0.6654, 0.9084], ["Hf", 0.441, 0.3747, 0.7501], ["O", 0.3052, 0.2967, 0.8543], ["Hf", 0.895, 0.8955, 0.8183], ["O", 0.845, 0.6451, 0.6377], ["O", 0.88, 0.9983, 0.7386], ["O", 0.5102, 0.8109, 0.7339], ["Hf", 0.6556, 0.2555, 0.7639], ["O", 0.8132, 0.1219, 0.9647], ["Hf", 0.9403, 0.7937, 0.6659], ["O", 0.3496, 0.6813, 0.6348], ["O", 0.004, 0.2738, 0.7928], ["Hf", 0.304, 0.9558, 0.8322], ["O", 0.336, 0.9082, 0.7417], ["O", 0.7709, 0.7045, 0.7958], ["O", 0.0133, 0.6544, 0.7485], ["O", 0.6533, 0.0059, 0.9115], ["O", 0.0261, 0.6718, 0.9116], ["O", 0.4744, 0.9743, 0.6369], ["Sm", 0.8258, 0.0095, 0.879], ["Hf", 0.5171, 0.9846, 0.7134], ["O", 0.1889, 0.3432, 0.9583], ["Hf", 0.5302, 0.8317, 0.6565], ["O", 0.3585, 0.7038, 0.9601], ["O", 0.8241, 0.6676, 0.7043], ["O", 0.656, 0.332, 0.6336], ["Hf", 0.861, 0.1419, 0.7627], ["Hf", 0.4943, 0.8219, 0.9318], ["O", 0.1846, 0.7454, 0.8437], ["O", 0.1046, 0.1641, 0.6857], ["O", 0.3526, 0.8756, 0.9128], ["O", 0.138, 0.8971, 0.6836], ["Hf", 0.0838, 0.1184, 0.7266], ["Hf", 0.8958, 0.3224, 0.8272], ["O", 0.3094, 0.1443, 0.9136], ["O", 0.2748, 0.5952, 0.793], ["O", 0.4898, 0.9888, 0.8379], ["Hf", 0.3454, 0.3259, 0.9381], ["O", 0.9873, 0.9503, 0.6355], ["Hf", 0.8714, 0.529, 0.9366], ["O", 0.1829, 0.8697, 0.9618], ["Hf", 0.3824, 0.5888, 0.713], ["Hf", 0.3227, 0.9965, 0.6588], ["O", 0.0334, 0.2651, 0.7388], ["Hf", 0.7382, 0.1883, 0.9337], ["Sm", 0.0825, 0.4656, 0.7645], ["O", 0.0326, 0.0634, 0.8436], ["O", 0.7977, 0.6406, 0.9597], ["Sm", 0.9111, 0.0727, 0.6574], ["O", 0.8249, 0.1956, 0.6364], ["O", 0.6648, 0.1043, 0.7429], ["O", 0.2477, 0.6241, 0.737], ["O", 0.7927, 0.1403, 0.8486], ["O", 0.8534, 0.3698, 0.912], ["O", 0.1979, 0.5842, 0.8838], ["O", 0.0077, 0.9981, 0.9638], ["Hf", 0.2536, 0.0194, 0.7698], ["O", 0.4391, 0.0859, 0.6925], ["O", 0.7153, 0.8649, 0.8416], ["Sm", 0.2053, 0.2497, 0.8125], ["O", 0.3106, 0.1466, 0.6388], ["O", 0.7888, 0.3623, 0.6932], ["O", 0.6915, 0.8756, 0.6336], ["O", 0.6474, 0.9819, 0.6853], ["O", 0.0104, 0.4981, 0.6355], ["O", 0.218, 0.9624, 0.8701], ["Sm", 0.5492, 0.6264, 0.81], ["Hf", 0.18, 0.1223, 0.8801], ["O", 0.9149, 0.1818, 0.9171], ["O", 0.3302, 0.8034, 0.6865], ["O", 0.8055, 0.4276, 0.8439], ["O", 0.6632, 0.827, 0.9587], ["O", 0.1216, 0.9491, 0.7358], ["O", 0.4515, 0.1849, 0.7586], ["O", 0.0564, 0.9086, 0.7941], ["O", 0.501, 0.4422, 0.9093], ["O", 0.5888, 0.5383, 0.8521], ["O", 0.6583, 0.4278, 0.7455], ["Hf", 0.8177, 0.3595, 0.6526], ["O", 0.8222, 0.003, 0.7943], ["Hf", 0.3757, 0.772, 0.769], ["Hf", 0.4031, 0.4828, 0.8772], ["Hf", 0.1581, 0.7951, 0.7178], ["O", 0.2799, 0.8648, 0.7922], ["O", 0.5226, 0.5841, 0.7415], ["O", 0.7081, 0.3343, 0.9584], ["Sm", 0.9605, 0.6804, 0.7957], ["Hf", 0.3335, 0.014, 0.9416], ["O", 0.7689, 0.8295, 0.9114], ["Hf", 0.2698, 0.3387, 0.6638], ["O", 0.4223, 0.4431, 0.6372], ["O", 0.2332, 0.342, 0.903], ["O", 0.3037, 0.1114, 0.8105], ["O", 0.2374, 0.4985, 0.6787]]}, "structure_after_r2scan": {"lattice_angstrom": [[9.567, 5.524, 0.0], [-9.567, 5.524, 0.0], [0.0, 0.0, 46.997]], "sites_fractional": [["Ga", 0.0049, 0.5006, 0.5938], ["Ga", 0.1651, 0.8285, 0.597], ["Ga", 0.9995, 0.9907, 0.5973], ["Ga", 0.1586, 0.3256, 0.5971], ["Ga", 0.3364, 0.6661, 0.5948], ["Ga", 0.3289, 0.1663, 0.5984], ["Ga", 0.4882, 0.4912, 0.6006], ["Ga", 0.6733, 0.8372, 0.5959], ["Ga", 0.4964, 0.9974, 0.5966], ["Ga", 0.6548, 0.3283, 0.5947], ["Ga", 0.8322, 0.6572, 0.6001], ["Ga", 0.8293, 0.1766, 0.5971], ["N", 0.17, 0.6677, 0.5822], ["N", 0.3298, 0.9987, 0.5839], ["N", 0.1622, 0.1603, 0.5836], ["N", 0.3268, 0.4946, 0.5835], ["N", 0.5037, 0.8342, 0.5827], ["N", 0.4907, 0.3315, 0.583], ["N", 0.664, 0.6608, 0.5865], ["N", 0.839, 0.0082, 0.5842], ["N", 0.6597, 0.1629, 0.5826], ["N", 0.8317, 0.4948, 0.5833], ["N", 0.9959, 0.8236, 0.5837], ["N", 0.9985, 0.3323, 0.582], ["Ga", 0.1675, 0.6675, 0.541], ["Ga", 0.3329, 0.0004, 0.5422], ["Ga", 0.1664, 0.1657, 0.5422], ["Ga", 0.3327, 0.4987, 0.5421], ["Ga", 0.5008, 0.8341, 0.5414], ["Ga", 0.4977, 0.3332, 0.5419], ["Ga", 0.666, 0.6645, 0.5432], ["Ga", 0.8351, 0.0023, 0.5422], ["Ga", 0.6659, 0.1659, 0.5414], ["Ga", 0.8331, 0.5001, 0.5418], ["Ga", 0.9992, 0.8316, 0.5421], ["Ga", 0.0002, 0.3328, 0.5412], ["N", 0.0, 0.5, 0.5281], ["N", 0.1667, 0.8333, 0.5281], ["N", 0.0, 0.0, 0.5281], ["N", 0.1667, 0.3333, 0.5281], ["N", 0.3333, 0.6667, 0.5281], ["N", 0.3333, 0.1667, 0.5281], ["N", 0.5, 0.5, 0.5281], ["N", 0.6667, 0.8333, 0.5281], ["N", 0.5, 0.0, 0.5281], ["N", 0.6667, 0.3333, 0.5281], ["N", 0.8333, 0.6667, 0.5281], ["N", 0.8333, 0.1667, 0.5281], ["Ga", 0.0, 0.5, 0.4865], ["Ga", 0.1667, 0.8333, 0.4865], ["Ga", 0.0, 0.0, 0.4865], ["Ga", 0.1667, 0.3333, 0.4865], ["Ga", 0.3333, 0.6667, 0.4865], ["Ga", 0.3333, 0.1667, 0.4865], ["Ga", 0.5, 0.5, 0.4865], ["Ga", 0.6667, 0.8333, 0.4865], ["Ga", 0.5, 0.0, 0.4865], ["Ga", 0.6667, 0.3333, 0.4865], ["Ga", 0.8333, 0.6667, 0.4865], ["Ga", 0.8333, 0.1667, 0.4865], ["N", 0.1667, 0.6667, 0.4729], ["N", 0.3333, 1.0, 0.4729], ["N", 0.1667, 0.1667, 0.4729], ["N", 0.3333, 0.5, 0.4729], ["N", 0.5, 0.8333, 0.4729], ["N", 0.5, 0.3333, 0.4729], ["N", 0.6667, 0.6667, 0.4729], ["N", 0.8333, 1.0, 0.4729], ["N", 0.6667, 0.1667, 0.4729], ["N", 0.8333, 0.5, 0.4729], ["N", 0.0, 0.8333, 0.4729], ["N", 1.0, 0.3333, 0.4729], ["Ga", 0.1667, 0.6667, 0.4312], ["Ga", 0.3333, 1.0, 0.4312], ["Ga", 0.1667, 0.1667, 0.4312], ["Ga", 0.3333, 0.5, 0.4312], ["Ga", 0.5, 0.8333, 0.4312], ["Ga", 0.5, 0.3333, 0.4312], ["Ga", 0.6667, 0.6667, 0.4312], ["Ga", 0.8333, 1.0, 0.4312], ["Ga", 0.6667, 0.1667, 0.4312], ["Ga", 0.8333, 0.5, 0.4312], ["Ga", 0.0, 0.8333, 0.4312], ["Ga", 1.0, 0.3333, 0.4312], ["N", 0.0, 0.5, 0.4176], ["N", 0.1667, 0.8333, 0.4176], ["N", 0.0, 0.0, 0.4176], ["N", 0.1667, 0.3333, 0.4176], ["N", 0.3333, 0.6667, 0.4176], ["N", 0.3333, 0.1667, 0.4176], ["N", 0.5, 0.5, 0.4176], ["N", 0.6667, 0.8333, 0.4176], ["N", 0.5, 0.0, 0.4176], ["N", 0.6667, 0.3333, 0.4176], ["N", 0.8333, 0.6667, 0.4176], ["N", 0.8333, 0.1667, 0.4176], ["Ga", 0.0, 0.5, 0.376], ["Ga", 0.1667, 0.8333, 0.376], ["Ga", 0.0, 0.0, 0.376], ["Ga", 0.1667, 0.3333, 0.376], ["Ga", 0.3333, 0.6667, 0.376], ["Ga", 0.3333, 0.1667, 0.376], ["Ga", 0.5, 0.5, 0.376], ["Ga", 0.6667, 0.8333, 0.376], ["Ga", 0.5, 0.0, 0.376], ["Ga", 0.6667, 0.3333, 0.376], ["Ga", 0.8333, 0.6667, 0.376], ["Ga", 0.8333, 0.1667, 0.376], ["N", 0.1667, 0.6667, 0.3623], ["N", 0.3333, 1.0, 0.3623], ["N", 0.1667, 0.1667, 0.3623], ["N", 0.3333, 0.5, 0.3623], ["N", 0.5, 0.8333, 0.3623], ["N", 0.5, 0.3333, 0.3623], ["N", 0.6667, 0.6667, 0.3623], ["N", 0.8333, 1.0, 0.3623], ["N", 0.6667, 0.1667, 0.3623], ["N", 0.8333, 0.5, 0.3623], ["N", 0.0, 0.8333, 0.3623], ["N", 1.0, 0.3333, 0.3623], ["H", 0.3333, 1.0, 0.3406], ["H", 0.1667, 0.1667, 0.3406], ["H", 0.3333, 0.5, 0.3406], ["H", 0.5, 0.8333, 0.3406], ["H", 0.6667, 0.6667, 0.3406], ["H", 0.6667, 0.1667, 0.3406], ["H", 0.8333, 0.5, 0.3406], ["H", 0.0, 0.8333, 0.3406], ["H", 1.0, 0.3333, 0.3406], ["Ga", 0.0042, 0.5021, 0.999], ["Ga", 0.1675, 0.8362, 0.0001], ["Ga", 0.0045, 0.001, 0.0029], ["Ga", 0.1704, 0.3365, 0.9982], ["Ga", 0.336, 0.6721, 0.9982], ["Ga", 0.3386, 0.1723, 0.0034], ["Ga", 0.5015, 0.5039, 0.0], ["Ga", 0.6662, 0.835, 0.9993], ["Ga", 0.5042, 0.0054, 0.9996], ["Ga", 0.6721, 0.3364, 0.9981], ["Ga", 0.8304, 0.6677, 0.9992], ["Ga", 0.8339, 0.164, 0.0029], ["N", 0.169, 0.6694, 0.0129], ["N", 0.337, 0.0026, 0.0141], ["N", 0.1705, 0.1721, 0.0144], ["N", 0.3344, 0.5043, 0.0129], ["N", 0.5028, 0.8388, 0.0131], ["N", 0.5089, 0.3406, 0.0138], ["N", 0.6668, 0.67, 0.0134], ["N", 0.8335, 0.9968, 0.0149], ["N", 0.6682, 0.1704, 0.0138], ["N", 0.8369, 0.5032, 0.0127], ["N", 0.9989, 0.8299, 0.014], ["N", 0.0032, 0.3345, 0.0128], ["Ga", 0.1672, 0.667, 0.0546], ["Ga", 0.334, 0.9997, 0.0554], ["Ga", 0.1671, 0.1683, 0.0556], ["Ga", 0.3333, 0.5008, 0.0545], ["Ga", 0.5003, 0.834, 0.0547], ["Ga", 0.5026, 0.3354, 0.0552], ["Ga", 0.6669, 0.6674, 0.055], ["Ga", 0.8325, 0.9986, 0.0558], ["Ga", 0.6659, 0.1673, 0.0552], ["Ga", 0.8338, 0.5004, 0.0544], ["Ga", 0.9995, 0.8318, 0.0553], ["Ga", 0.0014, 0.3342, 0.0548], ["N", 0.0, 0.5, 0.0689], ["N", 0.1667, 0.8333, 0.0689], ["N", 0.0, 0.0, 0.0689], ["N", 0.1667, 0.3333, 0.0689], ["N", 0.3333, 0.6667, 0.0689], ["N", 0.3333, 0.1667, 0.0689], ["N", 0.5, 0.5, 0.0689], ["N", 0.6667, 0.8333, 0.0689], ["N", 0.5, 0.0, 0.0689], ["N", 0.6667, 0.3333, 0.0689], ["N", 0.8333, 0.6667, 0.0689], ["N", 0.8333, 0.1667, 0.0689], ["Ga", 0.0, 0.5, 0.1105], ["Ga", 0.1667, 0.8333, 0.1105], ["Ga", 0.0, 0.0, 0.1105], ["Ga", 0.1667, 0.3333, 0.1105], ["Ga", 0.3333, 0.6667, 0.1105], ["Ga", 0.3333, 0.1667, 0.1105], ["Ga", 0.5, 0.5, 0.1105], ["Ga", 0.6667, 0.8333, 0.1105], ["Ga", 0.5, 0.0, 0.1105], ["Ga", 0.6667, 0.3333, 0.1105], ["Ga", 0.8333, 0.6667, 0.1105], ["Ga", 0.8333, 0.1667, 0.1105], ["N", 0.1667, 0.6667, 0.1241], ["N", 0.3333, 1.0, 0.1241], ["N", 0.1667, 0.1667, 0.1241], ["N", 0.3333, 0.5, 0.1241], ["N", 0.5, 0.8333, 0.1241], ["N", 0.5, 0.3333, 0.1241], ["N", 0.6667, 0.6667, 0.1241], ["N", 0.8333, 1.0, 0.1241], ["N", 0.6667, 0.1667, 0.1241], ["N", 0.8333, 0.5, 0.1241], ["N", 0.0, 0.8333, 0.1241], ["N", 1.0, 0.3333, 0.1241], ["Ga", 0.1667, 0.6667, 0.1658], ["Ga", 0.3333, 1.0, 0.1658], ["Ga", 0.1667, 0.1667, 0.1658], ["Ga", 0.3333, 0.5, 0.1658], ["Ga", 0.5, 0.8333, 0.1658], ["Ga", 0.5, 0.3333, 0.1658], ["Ga", 0.6667, 0.6667, 0.1658], ["Ga", 0.8333, 1.0, 0.1658], ["Ga", 0.6667, 0.1667, 0.1658], ["Ga", 0.8333, 0.5, 0.1658], ["Ga", 0.0, 0.8333, 0.1658], ["Ga", 1.0, 0.3333, 0.1658], ["N", 0.0, 0.5, 0.1794], ["N", 0.1667, 0.8333, 0.1794], ["N", 0.0, 0.0, 0.1794], ["N", 0.1667, 0.3333, 0.1794], ["N", 0.3333, 0.6667, 0.1794], ["N", 0.3333, 0.1667, 0.1794], ["N", 0.5, 0.5, 0.1794], ["N", 0.6667, 0.8333, 0.1794], ["N", 0.5, 0.0, 0.1794], ["N", 0.6667, 0.3333, 0.1794], ["N", 0.8333, 0.6667, 0.1794], ["N", 0.8333, 0.1667, 0.1794], ["Ga", 0.0, 0.5, 0.221], ["Ga", 0.1667, 0.8333, 0.221], ["Ga", 0.0, 0.0, 0.221], ["Ga", 0.1667, 0.3333, 0.221], ["Ga", 0.3333, 0.6667, 0.221], ["Ga", 0.3333, 0.1667, 0.221], ["Ga", 0.5, 0.5, 0.221], ["Ga", 0.6667, 0.8333, 0.221], ["Ga", 0.5, 0.0, 0.221], ["Ga", 0.6667, 0.3333, 0.221], ["Ga", 0.8333, 0.6667, 0.221], ["Ga", 0.8333, 0.1667, 0.221], ["N", 0.1667, 0.6667, 0.2347], ["N", 0.3333, 1.0, 0.2347], ["N", 0.1667, 0.1667, 0.2347], ["N", 0.3333, 0.5, 0.2347], ["N", 0.5, 0.8333, 0.2347], ["N", 0.5, 0.3333, 0.2347], ["N", 0.6667, 0.6667, 0.2347], ["N", 0.8333, 1.0, 0.2347], ["N", 0.6667, 0.1667, 0.2347], ["N", 0.8333, 0.5, 0.2347], ["N", 0.0, 0.8333, 0.2347], ["N", 1.0, 0.3333, 0.2347], ["H", 0.3333, 1.0, 0.2564], ["H", 0.1667, 0.1667, 0.2564], ["H", 0.3333, 0.5, 0.2564], ["H", 0.5, 0.8333, 0.2564], ["H", 0.6667, 0.6667, 0.2564], ["H", 0.6667, 0.1667, 0.2564], ["H", 0.8333, 0.5, 0.2564], ["H", 0.0, 0.8333, 0.2564], ["H", 1.0, 0.3333, 0.2564], ["Hf", 0.8329, 0.5178, 0.7204], ["O", 0.3814, 0.5913, 0.8414], ["Hf", 0.6447, 0.6408, 0.9293], ["O", 0.2138, 0.1902, 0.7537], ["Hf", 0.1796, 0.6451, 0.6586], ["O", 0.3953, 0.4068, 0.7877], ["O", 0.1183, 0.2827, 0.6353], ["Hf", 0.645, 0.9954, 0.8214], ["O", 0.3597, 0.1879, 0.9645], ["O", 0.5313, 0.8386, 0.7926], ["O", 0.8969, 0.9253, 0.6904], ["O", 0.535, 0.7015, 0.6847], ["Sm", 0.0861, 0.4197, 0.9209], ["Hf", 0.8732, 0.0001, 0.9396], ["Sm", 0.7096, 0.7886, 0.7202], ["Hf", 0.1981, 0.5786, 0.8341], ["Hf", 0.1839, 0.7623, 0.8868], ["O", 0.8982, 0.7468, 0.8434], ["Hf", 0.7655, 0.5712, 0.8622], ["O", 0.7628, 0.5816, 0.9047], ["O", 0.355, 0.4019, 0.7085], ["O", 0.0198, 0.5206, 0.8044], ["O", 0.5079, 0.0236, 0.9585], ["O", 0.0368, 0.6368, 0.6889], ["O", 0.4974, 0.501, 0.9605], ["O", 0.8463, 0.3722, 0.751], ["O", 0.1718, 0.813, 0.6368], ["O", 0.014, 0.041, 0.9048], ["O", 0.077, 0.3776, 0.8428], ["O", 0.7144, 0.1949, 0.7969], ["O", 0.0072, 0.5016, 0.9596], ["O", 0.4827, 0.6691, 0.9079], ["Hf", 0.4276, 0.3744, 0.7475], ["O", 0.3005, 0.2976, 0.8546], ["Hf", 0.8827, 0.8993, 0.8178], ["O", 0.8536, 0.6319, 0.6392], ["O", 0.8589, 0.987, 0.7424], ["O", 0.5034, 0.817, 0.7328], ["Hf", 0.6478, 0.2637, 0.7639], ["O", 0.8098, 0.1232, 0.9648], ["Hf", 0.9519, 0.7993, 0.6669], ["O", 0.3511, 0.6895, 0.6341], ["O", 0.9934, 0.2741, 0.7916], ["Hf", 0.2892, 0.9569, 0.8306], ["O", 0.3359, 0.9229, 0.7407], ["O", 0.7706, 0.7151, 0.7943], ["O", 0.0031, 0.6492, 0.7468], ["O", 0.6462, 0.0096, 0.9118], ["O", 0.0308, 0.6611, 0.9114], ["O", 0.4757, 0.9813, 0.6363], ["Sm", 0.8253, 0.0162, 0.8788], ["Hf", 0.5168, 0.9932, 0.7122], ["O", 0.1904, 0.3453, 0.9586], ["Hf", 0.5287, 0.8398, 0.6563], ["O", 0.3554, 0.7034, 0.96], ["O", 0.8145, 0.6682, 0.7011], ["O", 0.6434, 0.3354, 0.6331], ["Hf", 0.8466, 0.1405, 0.7624], ["Hf", 0.491, 0.8242, 0.9317], ["O", 0.1657, 0.7434, 0.8414], ["O", 0.1124, 0.1807, 0.6859], ["O", 0.3468, 0.875, 0.9125], ["O", 0.1468, 0.9101, 0.6846], ["Hf", 0.0525, 0.09, 0.7235], ["Hf", 0.8899, 0.3266, 0.8257], ["O", 0.3113, 0.1482, 0.9131], ["O", 0.2775, 0.6027, 0.7906], ["O", 0.4715, 0.9838, 0.8372], ["Hf", 0.3464, 0.3301, 0.9377], ["O", 0.9747, 0.943, 0.6361], ["Hf", 0.8652, 0.5287, 0.9362], ["O", 0.1829, 0.8733, 0.9619], ["Hf", 0.3813, 0.6049, 0.7121], ["Hf", 0.3269, 0.0069, 0.6587], ["O", 0.0115, 0.2485, 0.7362], ["Hf", 0.7346, 0.1904, 0.9337], ["Sm", 0.0767, 0.4644, 0.7609], ["O", 0.0213, 0.0643, 0.8454], ["O", 0.7951, 0.6419, 0.9596], ["Sm", 0.9091, 0.0872, 0.6577], ["O", 0.8281, 0.2251, 0.6359], ["O", 0.654, 0.1102, 0.7431], ["O", 0.2395, 0.6442, 0.734], ["O", 0.7825, 0.1499, 0.8482], ["O", 0.8423, 0.3705, 0.9113], ["O", 0.2055, 0.5955, 0.8806], ["O", 0.0033, 0.9974, 0.9646], ["Hf", 0.2477, 0.0282, 0.7678], ["O", 0.4469, 0.1007, 0.6915], ["O", 0.7017, 0.8683, 0.8412], ["Sm", 0.1895, 0.2478, 0.8128], ["O", 0.309, 0.1494, 0.6378], ["O", 0.7894, 0.3768, 0.6911], ["O", 0.6922, 0.8811, 0.6343], ["O", 0.6528, 0.9876, 0.6853], ["O", 0.0233, 0.5087, 0.6338], ["O", 0.2121, 0.9644, 0.8694], ["Sm", 0.5353, 0.6275, 0.8052], ["Hf", 0.1785, 0.1265, 0.8809], ["O", 0.9124, 0.1886, 0.9177], ["O", 0.3395, 0.8156, 0.6851], ["O", 0.8078, 0.4436, 0.8407], ["O", 0.6599, 0.8294, 0.9587], ["O", 0.0998, 0.9299, 0.7368], ["O", 0.446, 0.1923, 0.7573], ["O", 0.0549, 0.9319, 0.7952], ["O", 0.5016, 0.4487, 0.9085], ["O", 0.5836, 0.5418, 0.851], ["O", 0.648, 0.4355, 0.7438], ["Hf", 0.8191, 0.3993, 0.6504], ["O", 0.8128, 0.012, 0.7959], ["Hf", 0.3687, 0.7819, 0.768], ["Hf", 0.4023, 0.4889, 0.8762], ["Hf", 0.1546, 0.7925, 0.7184], ["O", 0.254, 0.8583, 0.7903], ["O", 0.5032, 0.5899, 0.7445], ["O", 0.7058, 0.3362, 0.9588], ["Sm", 0.971, 0.6933, 0.7975], ["Hf", 0.3324, 0.0159, 0.9414], ["O", 0.7664, 0.8336, 0.9118], ["Hf", 0.2717, 0.3534, 0.6644], ["O", 0.4246, 0.4528, 0.6374], ["O", 0.2348, 0.3471, 0.9029], ["O", 0.305, 0.1169, 0.8084], ["O", 0.2336, 0.5105, 0.6786]]}, "definitions": "The barrier for holes is the channel's valence edge less the insulator's, and that for electrons is the insulator's conduction edge less the channel's. By our own rule, the glass's valence edge passes over one filled level for every 20 anions, which in oxides usually puts it 0.2 to 0.7 eV under the highest, and with nitrogen can put it further. Its conduction edge passes over up to as many empty levels that are spread over fewer than ten atoms.", "run_times": ["r²SCAN and HSE06 on the channel's crystal in our DFT code (4 atoms): 11 s on 16 vCPUs (Intel Xeon).", "melt, quench and vibrations of the glass with PET-MAD, 6 runs (87 atoms): 969 to 1,688 s each on 4 vCPUs (AMD EPYC, Intel Xeon).", "r²SCAN relaxation of the glass in our DFT code, 6 runs (87 atoms): 124 to 703 s each on 16 vCPUs (AMD EPYC, Intel Xeon).", "levels of the glass in our DFT code, once with HSE06 and twice with dielectric-dependent PBE0, 6 runs (87 atoms): 295 to 538 s each on 16 vCPUs (AMD EPYC, Intel Xeon).", "melt and quench of the insulator on the channel with PET-MAD, 10 runs (293 atoms): 997 to 1,511 s each on 16 vCPUs (AMD EPYC, Intel Xeon).", "r²SCAN relaxation of the stack in our DFT code, 10 runs (383 atoms): 609 to 1,025 s each on 16 vCPUs (AMD EPYC, Intel Xeon)."]}